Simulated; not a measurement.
{"series": "WOF4* + H* → WOF3* + HF* on tetragonal WSi₂(112)", "what_changes": "the layer that covers the face", "about": "These values are gathered from the members' own records, and the series may have further members that aren't given here. A pair of members is compared in the methods that have both. The methods disagree on it if two put it in opposite orders, each by more than any stated margin, and it's otherwise too close to tell if one is within that margin. Signs are counted likewise. A percentage is null where the mean size is within the margin. Agreement between methods doesn't show that they're right.", "quantities": [{"quantity": "the top above the reactants, in eV", "methods_and_checks": ["Plane-wave PAW DFT. rev-vdW-DF2 made the structures and vibrations, from starts that learned potentials proposed, and r²SCAN+rVV10, optB88-vdW and RPBE are single points on those structures. optB88-vdW is close kin to rev-vdW-DF2, so their agreement shows little. RPBE has no dispersion, so it binds large fragments too weakly, to the slab and to each other. A star marks what is adsorbed. Energies are electronic, with no zero-point energy unless they say so. PET-MAD ran with D3 dispersion. A covered cell keeps its whole layer, and no barrier to getting through that is counted. Against 15 barriers of small molecules on Ru, Rh, Ir and NiAl, derived from measurements (three are those of functionals that match molecular beams, one of them RPBE), the mean absolute error was 0.41 eV (46% of the mean size) in rev-vdW-DF2, 0.50 (55%) in r²SCAN+rVV10, 0.35 (39%) in optB88-vdW and 0.16 (18%) in RPBE. On average rev-vdW-DF2 put the 7 from the gas 0.56 eV (77%) too low, the 5 splittings on the surface 0.29 eV (31%) too low and the 3 recombinations 0.28 eV (22%) too high. In rev-vdW-DF2, 29 differences between them of over 0.2 eV (0.87 on average) were 58% off, and 86% had the right sign. So rev-vdW-DF2 missed our pass mark (0.2 eV and 25%, with differences under 50% off and 85% right in sign). RPBE met it. Trends between faces are barely tested. No measured case had a halogen, a precursor or a large ligand, or was on Mo or a silicide. That check is of clean faces. Among spectators only two values were checked, water's binding among O on Ru and CO's barrier to burning among O on Rh (with 0.44 of a layer, against the measured 0.5), and the mean absolute error was 0.18 eV (20% of the mean size) in rev-vdW-DF2, 0.33 (37%) in r²SCAN+rVV10, 0.18 (21%) in optB88-vdW and 0.27 (30%) in RPBE. These are too few for a pass."], "members": [{"member": "none", "rev-vdW-DF2": 1.55, "r²SCAN+rVV10": 1.6, "optB88-vdW": 1.65, "RPBE": 1.77}, {"member": "H*, 9 in the cell, or 7.2 a nm²", "note": "Its own record lists doubts. ", "rev-vdW-DF2": 1.41, "r²SCAN+rVV10": 1.47, "optB88-vdW": 1.51, "RPBE": 1.62}], "agreement": {"margin": 0.05, "all methods but RPBE": {"on_each_member's_sign": {"agree": 2, "disagree": 0}, "on_each_pair's_order": {"agree": 1, "disagree": 0}}, "all methods": {"on_each_member's_sign": {"agree": 2, "disagree": 0}, "on_each_pair's_order": {"agree": 1, "disagree": 0}}, "r²SCAN+rVV10 against rev-vdW-DF2": {"on_each_member's_sign": {"agree": 2, "disagree": 0}, "on_each_pair's_order": {"agree": 1, "disagree": 0}, "mean_difference": 0.055, "mean_absolute_difference_as_percent_of_the_mean_size": 3.7, "mean_absolute_difference_in_changes_between_members_as_percent_of_their_mean_size": 7.1}, "optB88-vdW against rev-vdW-DF2": {"on_each_member's_sign": {"agree": 2, "disagree": 0}, "on_each_pair's_order": {"agree": 1, "disagree": 0}, "mean_difference": 0.1, "mean_absolute_difference_as_percent_of_the_mean_size": 6.8, "mean_absolute_difference_in_changes_between_members_as_percent_of_their_mean_size": 0.0}, "RPBE against rev-vdW-DF2": {"on_each_member's_sign": {"agree": 2, "disagree": 0}, "on_each_pair's_order": {"agree": 1, "disagree": 0}, "mean_difference": 0.215, "mean_absolute_difference_as_percent_of_the_mean_size": 14.5, "mean_absolute_difference_in_changes_between_members_as_percent_of_their_mean_size": 7.1}}}]}